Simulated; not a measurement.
{"formula": "Ba3As2P4O16", "space_group": "C2/c", "property": "band gap", "method": {"name": "HSE06, without phonons or spin–orbit coupling, but for the values that name the coupling", "program": "dft"}, "notes": ["Coordinates of k are in the reciprocal axes of the conventional cell."], "values": {"band_gap_eV": 6.17, "gap_type": "direct", "valence_top_at": "zone-boundary point k = (0.5, 0.5, 0)", "conduction_bottom_at": "zone-boundary point k = (0.5, 0.5, 0)", "least_direct_gap_eV": 6.17, "band_gap_with_spin_orbit_eV": 6.16}, "structure": {"cell": {"a": 20.761, "b": 8.51, "c": 8.934, "beta": 107.73}, "sites": [["Ba", "4e", 0, 0.0321, 0.25], ["Ba", "8f", 0.2125, 0.0695, 0.7742], ["As", "8f", 0.0946, 0.4818, 0.6779], ["P", "8f", 0.1185, 0.2011, 0.0099], ["P", "8f", 0.1413, 0.3057, 0.4436], ["O", "8f", 0.0657, 0.2972, 0.3834], ["O", "8f", 0.0838, 0.07, 0.072], ["O", "8f", 0.0844, 0.3641, 0.0389], ["O", "8f", 0.1027, 0.1924, 0.8319], ["O", "8f", 0.163, 0.381, 0.6169], ["O", "8f", 0.1647, 0.4337, 0.339], ["O", "8f", 0.1823, 0.1588, 0.4561], ["O", "8f", 0.1945, 0.2054, 0.0928]], "relaxed_in": "r²SCAN", "starting_structure": "a guess, made by putting other elements into another crystal's structure, and relaxing or resizing it with learned potentials"}, "ground_state": {"method": "r²SCAN", "program": "dft", "energy_above_hull_meV_per_atom": 0, "band_gap_eV": 5.01, "magnetic_order": "none"}, "notes_on_the_results": {"notes": ["The valence bands are as high at a point near k = (0.31, 0.13, 0.4), to within 0.01 eV.", "The gap with spin–orbit coupling is HSE06's, less the 0.01 eV that the coupling takes from the gap in r²SCAN on this structure."], "on_the_method": {"known_error": "In our tests on 19 crystals other than halides to which it gave over 6 eV, HSE06 missed the measured gap, mostly an edge of absorption, by 0.65 eV on average, and was usually too narrow."}}, "run_times": {"this_property": ["HSE06 single point with band energies (50 atoms, 9 k-points, bands at 7 k-points): 79 s on 16 vCPUs (AMD EPYC).", "r²SCAN+SOC single point with band energies (50 atoms, 15 k-points, with a search for the band edges over many further k-points): 59 s on 16 vCPUs (AMD EPYC).", "Together these used 37 vCPU-minutes.", "Of these, the runs added for a study of the band edges with spin–orbit coupling (methods run: r²SCAN+SOC) used 16 vCPU-minutes.", "A calculation may also rest on runs that weren't added for it."]}}